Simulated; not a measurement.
{"formula": "Pb2ZrTiO6", "space_group": "Cm", "property": "orbital make-up of the electronic states", "method": {"name": "r²SCAN, with Löwdin's projections of the states", "program": "our DFT code", "known_error": "In our tests on 61 crystals, our DFT code and VASP agreed within 0.05 eV on a centre and 1 point on a share nine times in ten, but another choice of orbitals often changes a share by 10 to 60% of itself, and typically moves a centre by 0.1 eV, or by 0.3 for an early metal's d and 0.7 for a metal's p."}, "notes": ["Our DFT code projects the states on free atoms' orbitals, made orthogonal by Löwdin's method, and our own script averages over energy, so counts and shares are approximate.", "A shell's centre is the mean energy of the middle 80% of its filled states, over all its element's atoms, and its marks are the means around their 10% and 90% points. Its count includes its share of the bonds, so a formally empty shell has one too.", "What a shell has below the lowest energy that is counted, as in the 2s bands of N, O and F, is left out, so its count can be short.", "Energies are from the valence-band top, and states are counted down to −12 eV, or −17 for Pb 6s. A shell may have gaps between its marks, so its centre is a mean and needn't be a level. Weight in a distant band can pull a mark far out, and the centre too.", "The shares of the highest filled and the lowest empty state are means over any states that are degenerate with them. Those within 0.3 eV can differ, since a flatter band nearby can outweigh that state.", "The rest of the states lies in shells that aren't named, such as most elements' outer s, or in no orbital, as between the atoms. Most metals' empty p shells aren't projected on, so their neighbours' counts and shares take in part of that weight.", "These states are calculated without spin–orbit coupling, which would split Pb 6p.", "The remaining notes are on the crystal's structure and ground state.", "In a wide-gap oxide of Ti, V, Nb, Ta, Mo or W, the gap in r²SCAN is typically 0 to 15% below the measured edge of absorption, by our tests.", "With spin–orbit coupling a gap in r²SCAN is usually too narrow, so it needn't be nearer the real one than the gap without."], "caution": "The crystal's structure or ground state is in some doubt; see the notes after the results.", "structure": {"cell": {"a": 5.962, "b": 5.804, "c": 7.983, "beta": 90.44}, "sites": [["Pb", "2a", 0, 0, 0], ["Pb", "2a", 0.001, 0, 0.5207], ["Zr", "2a", 0.4454, 0, 0.2727], ["Ti", "2a", 0.4693, 0, 0.7731], ["O", "2a", 0.3984, 0, 0.0136], ["O", "2a", 0.4001, 0, 0.5399], ["O", "4b", 0.1559, 0.2506, 0.7797], ["O", "4b", 0.1641, 0.2363, 0.2844]], "relaxed_in": "r²SCAN", "starting_structure": "a calculated one from the Materials Project"}, "values": {"filled_shells": {"Pb 6s": {"electrons_per_atom": 1.8, "centre_eV": -5.56, "lower_mark_eV": -7.3, "upper_mark_eV": -0.8}, "Pb 6p": {"electrons_per_atom": 0.9, "centre_eV": -3.12, "lower_mark_eV": -4.5, "upper_mark_eV": -1.1}, "Zr 4d": {"electrons_per_atom": 1.8, "centre_eV": -3.41, "lower_mark_eV": -5.5, "upper_mark_eV": -1.6}, "Ti 3d": {"electrons_per_atom": 2.0, "centre_eV": -3.24, "lower_mark_eV": -4.9, "upper_mark_eV": -1.6}, "O 2p": {"electrons_per_atom": 4.9, "centre_eV": -2.4, "lower_mark_eV": -4.4, "upper_mark_eV": -0.9}}, "shares_within_0.3_eV_of_the_valence_band_top_percent": {"O 2p": 69, "Pb 6s": 23, "Pb 6p": 5, "Ti 3d": 1, "the rest": 2}, "shares_within_0.3_eV_of_the_conduction_band_bottom_percent": {"Ti 3d": 71, "O 2p": 10, "Pb 6p": 8, "Zr 4d": 7, "the rest": 4}, "shares_of_the_highest_filled_state_percent": {"O 2p": 69, "Pb 6s": 24, "Pb 6p": 5, "Ti 3d": 1, "the rest": 1}, "shares_of_the_lowest_empty_state_percent": {"Ti 3d": 64, "Zr 4d": 26, "O 2p": 7, "Pb 6p": 2, "the rest": 1}}, "ground_state": {"method": "r²SCAN", "program": "our DFT code", "energy_above_hull_meV_per_atom": 29, "magnetic_order": "none"}, "notes_on_the_results": {"notes": ["The remaining notes are on the crystal's structure and ground state.", "The crystal's relaxation began in space group P1 with 10 atoms in the primitive cell, and ended within 0.03 Å of the higher symmetry of space group Cm.", "Another structure of this formula, one from the Materials Project in space group P4mm, lies 8 meV per atom below the crystal."]}, "run_times": {"this_property": ["Our DFT code, r²SCAN single point with density of states (10 atoms, 144 k-points, 1,183-point k-mesh for the density of states): 38 s on 16 vCPUs (AMD EPYC)."]}}